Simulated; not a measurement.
{"formula": "SbTeI", "space_group": "C2/m", "property": "an insulator's quasiparticle gap, as photoemission measures it", "method": {"name": "G₀W₀, starting from the crystal as relaxed in r²SCAN+rVV10", "program": "dft", "settings": {"start": "HSE06"}, "as_run": ["G₀W₀ from HSE06, by the DFT code, on the structure that r²SCAN+rVV10 relaxed in the DFT code, with the screening's full dependence on frequency and without spin–orbit coupling or phonons."], "by_quantity": ["band gap, least direct gap: G₀W₀ from HSE06"], "in_general": "One step of many-body perturbation theory corrects a starting functional's band edges for screened exchange and correlation. Excitons, phonons and spin–orbit coupling, which usually lower absorption edges, are left out. Started from r²SCAN it averaged 0.1 eV above 24 simple solids' measured gaps, and started from HSE06 0.3, scattering by 0.2. From r²SCAN, shallow filled d levels left gaps too narrow, by 1.4 eV in CuCl and 0.5 in ZnO, probably partly because our basis is incomplete. The DFT code calculates the quasiparticle levels. Our own scripts extrapolate them in plane waves and k-points, interpolate the corrections onto the crystal's denser bands, and for heavy atoms may estimate spin–orbit coupling from its effect in r²SCAN.", "caveats": ["It is sometimes given in P-1, a subgroup of this structure's C2/m."]}, "notes": ["G₀W₀ from HSE06, by the DFT code, on the structure that r²SCAN+rVV10 relaxed in the DFT code, with the screening's full dependence on frequency and without spin–orbit coupling or phonons."], "caution": "Some of these results are doubtful; see the notes after them.", "structure": {"cell": {"a": 13.865, "b": 4.25, "c": 9.355, "beta": 129.02}, "sites": [["Sb", "4i", 0.1322, 0, 0.2553], ["Te", "4i", 0.1761, 0, 0.5955], ["I", "4i", 0.4193, 0, 0.1359]], "relaxed_in": "r²SCAN+rVV10", "starting_structure": "a measured one from the Crystallography Open Database"}, "values": {"band_gap_by_G₀W₀_from_HSE06_in_eV": 1.48, "least_direct_gap_by_G₀W₀_from_HSE06_in_eV": 1.89, "excess_of_the_least_direct_gap_over_the_band_gap_by_G₀W₀_from_HSE06_in_eV": 0.41}, "notes_on_the_results": {"notes": ["Band gap by G₀W₀: 1.48 eV, indirect, from a point near k = (0, 0.15, 0) to a point near k = (0.27, 0, 0.38). The least direct gap is 1.89 eV, at a point near k = (0.34, 0, 0.35). Here k is in the reciprocal axes of the conventional cell.", "In HSE06, G₀W₀'s two edge states lie 1.19 eV apart. With bare exact exchange in place of HSE06's exchange and correlation they would lie 5.1 eV apart, so screening takes back 3.6 eV. The quasiparticles' weights Z are 0.78 at the top and 0.79 at the bottom.", "Convergence: 80 k-points, with the screening and the empty bands cut off at 100 eV, give an unconverged 1.42 eV. Extrapolating the mesh, from 24 and 80 points, changes that by 0.00 eV. Extrapolating the basis, by runs with harder PAW files and cutoffs of up to 260 eV on a coarser mesh, from r²SCAN, and by a remainder that is fitted to higher cutoffs in small cells, changes it by +0.06 eV. An edge lies between the mesh's points, where the correction is interpolated. The numerical error is about ±0.07 eV, mostly from the basis.", "Spin–orbit coupling narrows r²SCAN's gap by 0.13 eV."], "on_the_method": {"caveats": ["An edge lies between the mesh's points, where the correction is interpolated. The numerical error is about ±0.07 eV, mostly from the basis."], "uncertainty_of_the_calculation": {"band gap": "0.07 eV"}}}, "run_times": {"this_calculation": ["G₀W₀@HSE06 quasiparticle energies with their ground state (6 atoms, 24 k-points, 534 bands, 100 eV screening cutoff): 7.3 min on 16 vCPUs (AMD EPYC).", "G₀W₀@HSE06 quasiparticle energies with their ground state (6 atoms, 80 k-points, 534 bands, 100 eV screening cutoff): 16 min on 60 vCPUs (AMD EPYC).", "G₀W₀@r²SCAN quasiparticle energies with their ground state, 3 runs (6 atoms, 3 k-points): from 35 s (534 bands, 100 eV screening cutoff) to 2.8 min (1,085 bands, 165 eV screening cutoff) on 4 vCPUs (Intel Xeon), summing to 4.4 min.", "G₀W₀@r²SCAN quasiparticle energies with their ground state (6 atoms, 3 k-points, 2,093 bands, 260 eV screening cutoff): 1.7 min on 16 vCPUs (AMD EPYC).", "r²SCAN+rVV10 single point with band energies (6 atoms, 120 k-points, bands at 28 k-points): 36 s on 4 vCPUs (Intel Xeon).", "r²SCAN single point, 2 runs (6 atoms): 11 s (48 k-points) and 19 s (200 k-points) on 4 vCPUs (Intel Xeon).", "r²SCAN single point with band energies, 5 runs (6 atoms, 48 k-points): from 8 s (bands at 5 k-points) to 25 s (bands at 88 k-points) on 4 vCPUs (Intel Xeon), summing to 71 s.", "r²SCAN+SOC single point with band energies (6 atoms, 48 k-points, with a search for the band edges over many further k-points): 2.2 min on 16 vCPUs (AMD EPYC).", "Together these used 19 vCPU-hours."]}}